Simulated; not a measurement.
{"formula": "C2H18CoN2O12S2", "space_group": "P-1", "property": "refractive index and optical absorption", "method": {"name": "r²SCAN+U+rVV10 by independent particles, moved to HSE06's gap, without excitons, local fields, phonons or spin–orbit coupling", "program": "dft", "known_error": "We have no test on magnets, and in our tests on 54 other crystals with direct gaps over 1.2 eV, it missed the refractive index measured below the gap by 3% on average."}, "notes": ["In a magnet one shift for all transitions is crude, and those within an ion's own shell, which colour many such crystals, are missing.", "The onsets share the error of HSE06's gap. In our tests on 44 magnetic insulators of 3d metals, HSE06 missed the measured gap, mostly an edge of absorption, by 0.7 eV on average, and was usually too wide.", "Coordinates of k are in the reciprocal axes of the conventional cell.", "The remaining notes are on the crystal's structure and ground state.", "In our tests on oxides, the gap in r²SCAN with a U missed measured ones by 0.5 eV on average, and was about as often too wide as too narrow.", "r²SCAN+U+rVV10 can choose the wrong magnetic order, or give one to a crystal that really has none."], "caution": "Some of these results are doubtful; see the notes after them.", "structure": {"cell": {"a": 6.762, "b": 6.949, "c": 7.18, "alpha": 75.03, "beta": 71.01, "gamma": 79.16}, "sites": [["N", "2i", 0.3173, 0.4927, 0.7602], ["H", "2i", 0.0455, 0.7551, 0.3485], ["H", "2i", 0.1641, 0.6253, 0.1867], ["H", "2i", 0.1964, 0.5934, 0.7204], ["H", "2i", 0.2461, 0.9562, 0.6277], ["H", "2i", 0.2543, 0.3755, 0.8752], ["H", "2i", 0.365, 0.3318, 0.5373], ["H", "2i", 0.4032, 0.9461, 0.7466], ["H", "2i", 0.4028, 0.5632, 0.8125], ["H", "2i", 0.4175, 0.6912, 0.3695], ["Co", "1a", 0, 0, 0], ["C", "2i", 0.4569, 0.4136, 0.584], ["S", "2i", 0.2054, 0.2181, 0.2537], ["O", "2i", 0.0036, 0.7419, 0.6026], ["O", "2i", 0.0687, 0.7483, 0.2079], ["O", "2i", 0.1758, 0.1767, 0.0707], ["O", "2i", 0.2583, 0.9231, 0.7648], ["O", "2i", 0.3206, 0.3973, 0.1855], ["O", "2i", 0.3282, 0.0449, 0.3489]], "relaxed_in": "r²SCAN+U+rVV10 (U = 2.3 eV on Co)", "starting_structure": "a measured one from the Crystallography Open Database"}, "values": {"refractive_index_at_long_wavelengths": 1.56, "electronic_permittivity": 2.44, "refractive_index_at_589_nm": 1.57, "refractive_index_at_589_nm_by_polarisation": {"at 21° from b": 1.56, "at 44° from a": 1.57, "at 30° from c": 1.58}, "birefringence_at_long_wavelengths": 0.022, "birefringence_at_589_nm": 0.022, "abbe_number": 79, "onset_of_direct_absorption_at_1_per_μm_eV": 6.04, "onset_above_band_gap_eV": 1.0, "onset_of_direct_absorption_at_10_per_μm_eV": 7.09, "direct_absorption_at_589_nm_per_μm": 0, "efficiency_of_an_ideal_solar_cell_0.5_μm_thick_by_direct_absorption_percent": 0.0}, "ground_state": {"method": "r²SCAN+U+rVV10", "program": "dft", "energy_above_hull_meV_per_atom": 50, "magnetic_order": "ferromagnetic", "kind_of_order_is_decided_in_this_method": false}, "notes_on_the_results": {"notes": ["Every transition is moved up by 1.18 eV, which makes the least direct gap 5.06 eV, as in HSE06. The band gap in HSE06 is 5.04 eV, and without phonons nothing is absorbed between the two.", "The transition across r²SCAN+U+rVV10's least direct gap, at the zone-boundary point k = (0, 0.5, 0), is forbidden or nearly so: its Kane energy 2|p|²/m is under 0.01 eV. No transition at that point up to 3.0 eV higher has a mean Kane energy of 1 eV.", "Direct absorption that is under 1 per μm, but can still matter in a thick piece, begins at the least direct gap of 5.06 eV.", "Some polarisation reaches 1 per μm at 6.03 eV, but from 6.30 to 6.95 eV none does, and only at 7.08 eV do they all. The first polarisation lies at 13° from b and the last at 40° from a, 84° apart. In between, the strongest absorption falls back to 0.01 per μm, at 6.61 eV.", "Up to 12 eV, the mean ε₂, smoothed by 0.1 eV, has peaks of 0.38 at 7.2 eV and 2.5 at 11.0 eV.", "A weaker band lies below the main absorption, and the onset at 1 per μm may be either's.", "The remaining notes are on the crystal's structure and ground state.", "The magnetic order is undecided, since the lowest states are too close to rank with confidence."]}, "run_times": {"this_property": ["HSE06 single point with band energies (37 atoms, 3×3×3 k-mesh, bands at 7 k-points, spin-polarised): 66 s on 16 vCPUs (AMD EPYC).", "r²SCAN+U+rVV10 single point with independent-particle optics (37 atoms, 150 k-points, 156 bands, k·p interpolation between the k-points, spin-polarised): 84 s on 16 vCPUs (AMD EPYC).", "r²SCAN+U+rVV10 single point with independent-particle optics (37 atoms, 150 k-points, 1 k-point for the optics, 59 empty bands, spin-polarised): 2.7 min on 16 vCPUs (AMD EPYC).", "Together these used 83 vCPU-minutes."]}}